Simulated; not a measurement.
{"formula": "Al2Se3", "space_group": "Cc", "property": "lattice thermal conductivity", "of": {"temperature_K": 300}, "method": {"name": "the phonons' Boltzmann equation with three-phonon, four-phonon and isotope scattering, and wave-like tunnelling between branches, on forces from r²SCAN", "program": "The DFT code, phono3py 4.13 and FourPhonon 1.3, with our own scripts for the force constants", "known_error": "In our test of r²SCAN near 300 K on 44 crystals that are bonded in three dimensions, it lay typically 13% above single crystals' measured values and 50% above polycrystals', and one in ten was off by a factor of 2."}, "notes": ["The conductivity is a mean over directions, for the perfect lattice as it is at 0 K, whether or not that survives to this temperature.", "The force constants were fitted to the forces in 142 randomly displaced supercells, with Born charges found by perturbation theory with r²SCAN.", "The strongest bonds set the cubic forces' share, which says little of a loosely held atom.", "The carriers' medians are weighted by the heat that each mode carries, and that of the free path needn't be the product of the other two. These medians follow whichever modes still carry the heat, so more scattering can raise them.", "Branches are counted from the lowest at each wavevector.", "The phonons' mesh has 990 wavevectors, and a listed mode's share of the heat is that of all its equivalent wavevectors together. The modes nearest Γ also stand for the longer waves that the mesh misses, so their shares, and those of the lowest frequencies, depend on the mesh.", "Tunnelling between branches is in the conductivity, and is left out of the shares of the heat and of the medians.", "The grains' walls are taken to scatter every phonon. The values by axis within one grain have the bulk crystal's tunnelling.", "An element's sites are numbered in the order in which the structure lists them.", "Wavevectors q are in the reciprocal axes of the conventional cell.", "The remaining notes are on the crystal's structure and ground state.", "The gap in r²SCAN is typically 20 to 30% too narrow, by our tests."], "values": {"conductivity_W_per_m_K": 5.2, "conductivity_by_axis_W_per_m_K": {"a": 5.0, "b": 4.2, "c": 6.9}, "principal_conductivities_W_per_m_K": [4.2, 4.4, 7.0], "isotopically_pure_conductivity_W_per_m_K": 5.3, "conductivity_in_100_nm_grains_W_per_m_K": 2.8, "conductivity_by_axis_within_one_100_nm_grain_W_per_m_K": {"a": 2.7, "b": 2.3, "c": 3.9}, "frequency_below_which_heat_is_carried_in_100_nm_grains_cm-1": {"50%": 52, "90%": 128}, "percent_of_heat_by_the_lowest_three_branches_in_100_nm_grains": 62, "lattice_thermal_diffusivity_mm2_per_s": 3.5, "isochoric_heat_capacity_MJ_per_m3_K": 1.47, "heat_carriers": {"median_free_path_nm": 85, "median_speed_km_per_s": 2.1, "median_lifetime_ps": 37, "percent_of_heat_capacity_that_carries_half_the_heat": 0.89}, "frequency_below_which_heat_is_carried_cm-1": {"50%": 37, "90%": 105}, "percent_of_heat_by_frequency_cm-1": {"0 to 20": 21, "20 to 40": 34, "40 to 60": 21, "60 to 80": 8, "80 to 100": 5, "100 to 120": 4, "120 to 140": 2, "over 140": 4}, "percent_of_heat_by_branch": {"1": 33, "2": 25, "3": 20, "4": 3, "5": 2, "6": 2, "7 to 30": 15}, "modes_that_carry_the_most_heat": [{"branch": 1, "at": "q = (0, 0, 1/9)", "equivalent_wavevectors": 2, "frequency_cm-1": 14, "speed_km_per_s": 2.4, "lifetime_ps": 270, "percent_of_heat": 2.0}, {"branch": 3, "at": "q = (1/5, 0, −1/9)", "equivalent_wavevectors": 2, "frequency_cm-1": 25, "speed_km_per_s": 4.0, "lifetime_ps": 88, "percent_of_heat": 1.8}, {"branch": 1, "at": "q = (1/5, 1/11, −1/9)", "equivalent_wavevectors": 4, "frequency_cm-1": 17, "speed_km_per_s": 2.2, "lifetime_ps": 170, "percent_of_heat": 1.8}, {"branch": 3, "at": "q = (0, 1/11, 1/9)", "equivalent_wavevectors": 4, "frequency_cm-1": 32, "speed_km_per_s": 4.2, "lifetime_ps": 48, "percent_of_heat": 1.7}, {"branch": 3, "at": "q = (0, 1/11, 0)", "equivalent_wavevectors": 2, "frequency_cm-1": 17, "speed_km_per_s": 3.8, "lifetime_ps": 130, "percent_of_heat": 1.7}, {"branch": 1, "at": "q = (0, 1/11, 1/9)", "equivalent_wavevectors": 4, "frequency_cm-1": 17, "speed_km_per_s": 2.4, "lifetime_ps": 140, "percent_of_heat": 1.6}, {"branch": 1, "at": "q = (0, 1/11, 0)", "equivalent_wavevectors": 2, "frequency_cm-1": 10, "speed_km_per_s": 2.2, "lifetime_ps": 370, "percent_of_heat": 1.6}, {"branch": 1, "at": "q = (1/5, 0, −1/9)", "equivalent_wavevectors": 2, "frequency_cm-1": 15, "speed_km_per_s": 2.4, "lifetime_ps": 220, "percent_of_heat": 1.6}], "heat_capacity_weighted_anharmonic_linewidth_percent_of_frequency": 0.95, "cubic_forces_at_classical_thermal_displacements_percent_of_harmonic": 17, "four_phonon_percent_of_heat_carrying_phonons_scattering": 12, "tunnelling_percent_of_conductivity": 2}, "structure": {"cell": {"a": 11.824, "b": 6.78, "c": 7.392, "beta": 121.09}, "sites": [["Al", "4a", 0, 0.0657, 0], ["Al", "4a", 0.1589, 0.4035, 0.4879], ["Se", "4a", 0.0292, 0.4139, 0.1035], ["Se", "4a", 0.2021, 0.0889, 0.6288], ["Se", "4a", 0.3628, 0.4112, 0.1152]], "relaxed_in": "r²SCAN", "starting_structure": "a measured one from the Crystallography Open Database"}, "ground_state": {"method": "r²SCAN", "program": "dft", "energy_above_hull_meV_per_atom": 0, "magnetic_order": "none"}, "notes_on_the_results": {"notes": ["The direction of the lowest principal value lies along b.", "The conductivity would be 16% higher without four-phonon scattering, and 1% lower in the relaxation-time approximation.", "Our own correction for the longest sound waves, which phono3py's mesh samples poorly, gives 13% of the conductivity.", "By the fitted force constants, the lowest optical mode at Γ is 56 cm⁻¹, with 92% of its kinetic energy on Se (69% on Se2 and 18% on Se1); and the lowest mode of the waves that double the cell, at q = (1/2, 1/2, 0), is 44 cm⁻¹, with 82% of its kinetic energy on Se (36% on Se3 and 24% on Se1) and 18% on Al.", "A separate calculation of its harmonic spectrum, by frozen waves, found no imaginary mode at its own wavevectors."]}, "run_times": {"this_property": ["Drawing of randomly displaced supercells: 2 s on 4 vCPUs (AMD EPYC).", "r²SCAN single point, 110 runs: from 8 s (40 atoms, 9 k-points) to 29 s (50 atoms, 12 k-points) on 16 vCPUs, summing to 28 min.", "r²SCAN single point, 36 runs (30 atoms): from 26 s (9 k-points) to 43 s (12 k-points) on 4 vCPUs (AMD EPYC), summing to 19 min.", "r²SCAN DFPT permittivity and Born charges with their ground state (10 atoms, 60 k-points, further k-points of its own for the field's response): 26 s on 16 vCPUs (AMD EPYC).", "phono3py and FourPhonon, phonon Boltzmann transport with three-phonon scattering and randomly sampled four-phonon processes, after a fit of force constants to given forces (10 atoms, 990 three-phonon q-points): 4.8 min on 16 vCPUs (Intel Xeon).", "Together these used 10 vCPU-hours."]}}